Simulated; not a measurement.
{"material": "amorphous Hf₀.₉B₀.₁O₁.₄₂N₀.₃₅ on Si", "family": "amorphous insulators on silicon, germanium and other cubic channels", "design": {"channel": "Si", "host": "Hf", "guest": "B", "share": 0.1, "nitrogen": 0.2}, "what": "one periodic stack of amorphous Hf₀.₉B₀.₁O₁.₄₂N₀.₃₅ and Si(001), with two interfaces", "formula": "Hf38B4N18O71Si88", "method": "A stack is periodic, with two abrupt interfaces on Si(001), and has no native oxide, interlayer, hydrogen or fixed charge. The insulator has just enough extra anions to take the electrons of the faces' cut bonds. The insulator was melted and quenched between the faces by the learned potential PET-MAD, with every mass set to 25 u, under restraints that keep the channel whole, its back bonds free of anions, the anions apart and the film unpolarised. Then r²SCAN relaxed it for up to about eight steps at one k-point, with the channel's inner planes held, and lined up the two sides by the potentials at their atoms. The insulator's edges are medians over 6 cells of the glass alone, which PET-MAD quenched and r²SCAN relaxed. They are from PBE0 with 1/ε∞ of exact exchange, in one snapshot of PET-MAD's zero-point and 300 K vibrations. The channel's edges are HSE06's at r²SCAN's lattice, with the valence edge raised as spin–orbit coupling raises r²SCAN's. The code is our DFT code, but for the channel's lattice and spin–orbit shift and the glass's ε∞, which are VASP's.", "check_against_measurements": {"summary": "This method failed its check, against internal photoemission from one group on 12 channels and photoemission from seven groups on silicon. Between channels, a change in the insulator's conduction edge over the channel's valence edge was 0.68 eV off (root mean square), where 0.5 was allowed and predicting no change gives 0.70. A change of insulator was 0.69 eV off for electrons, against 0.64, and 0.87 for holes, against 0.92. Without silica, both were about twice as far off as predicting no change. Against internal photoemission, the conduction edges of insulators other than silica lay 0.5 eV too low on silicon, on average, and 0.5 eV too high on germanium. Barriers for holes were 0.7 eV too high on average, and Al₂O₃'s and HfO₂'s on silicon 0.9 to 2.3 eV too high. Nine of the alloy channels weren't compared, SiGe among them. The channel's gap, which the barrier for electrons subtracts, is unchecked, as are the density, the permittivity and the bonds.", "properties": {}}, "caveats": ["The potential feels no long-range field, and it sets where the ions near the interface end up, and so the interface's dipole. Melting eight pairs again in r²SCAN moved their mean barriers by up to 0.7 eV, and the standard errors leave that out.", "A stack has a gap if r²SCAN gives it over 0.3 eV at its one k-point. The others are averaged in, and the mean is unsound if they are the majority.", "By our own rule, a cell is partly crystallised if its cations' strongest Bragg peak is over half a perfect crystal's. Glassy ones have 0.15 to 0.4 of it, and some lie between.", "The hybrid's gaps of these glasses can miss those of real films by about 2 eV either way. Silica's is 9.9 eV against a measured 8.9 (Afanas'ev and Stesmans, 2000)."], "against_photoemission": "This very pair wasn't compared. In the check's HfO₂ on Si, the insulator's conduction edge over the channel's valence edge is 0.65 eV below the median of 3 series of measurements (whose values span 0.1 eV), and the barrier for holes is 1.12 eV above the median of 6 series of measurements (whose values span 0.6 eV). In the check's Hf₀.₉Si₀.₁O₂ on Si, the insulator's conduction edge over the channel's valence edge is 0.25 eV below one group's measured value, and the barrier for holes is 0.63 eV above one group's measured value. Nitrogen moves the valence edge, and this design may miss by another amount.", "this_stack": {"electron_barrier_ev": 0.745, "hole_barrier_ev": 2.93, "r2scan_gap_at_one_k_point_ev": 0.714}, "mean_of_all_stacks": {"electron_barrier_ev": 1.328, "hole_barrier_ev": 2.351, "percent_with_a_gap": 90.0}, "partly_crystallised": false, "strongest_bragg_peak_of_the_cations": 0.291, "mean_atom_of_the_channel_faces": {"bonds_to_insulator_anions": 1.938, "bonds_to_insulator_cations": 0.125, "bonds_along_the_face": 0.0, "share_with_under_four_bonds": 0.062}, "largest_force_left_ev_angstrom": 0.037, "quench_ps": 13.8, "structure_from_learned_potential": {"lattice_angstrom": [[10.88, 0.0, 0.0], [0.0, 10.88, 0.0], [0.0, 0.0, 30.569]], "sites_fractional": [["Si", 0.0323, 0.0058, 0.4458], ["Si", 0.2296, 0.2233, 0.4437], ["Si", 0.0358, 0.5219, 0.4511], ["Si", 0.235, 0.7168, 0.4255], ["Si", 0.5169, 0.0157, 0.4444], ["Si", 0.7283, 0.2127, 0.4501], ["Si", 0.5363, 0.5074, 0.454], ["Si", 0.7249, 0.7205, 0.4482], ["Si", 0.124, 0.3732, 0.4029], ["Si", 0.3811, 0.1281, 0.3997], ["Si", 0.1295, 0.8772, 0.395], ["Si", 0.3965, 0.6051, 0.4013], ["Si", 0.6319, 0.3676, 0.4049], ["Si", 0.8771, 0.1146, 0.4046], ["Si", 0.6262, 0.8691, 0.4023], ["Si", 0.8776, 0.6191, 0.4057], ["Si", 0.9957, 0.2487, 0.3582], ["Si", 0.2573, 0.0047, 0.3543], ["Si", 0.9949, 0.7452, 0.3566], ["Si", 0.2491, 0.497, 0.357], ["Si", 0.5035, 0.255, 0.3565], ["Si", 0.7502, 0.9966, 0.3575], ["Si", 0.5008, 0.7493, 0.3565], ["Si", 0.7534, 0.4966, 0.3588], ["Si", 0.125, 0.125, 0.3114], ["Si", 0.375, 0.375, 0.3114], ["Si", 0.125, 0.625, 0.3114], ["Si", 0.375, 0.875, 0.3114], ["Si", 0.625, 0.125, 0.3114], ["Si", 0.875, 0.375, 0.3114], ["Si", 0.625, 0.625, 0.3114], ["Si", 0.875, 0.875, 0.3114], ["Si", 0.0, 0.0, 0.2669], ["Si", 0.25, 0.25, 0.2669], ["Si", 0.0, 0.5, 0.2669], ["Si", 0.25, 0.75, 0.2669], ["Si", 0.5, 0.0, 0.2669], ["Si", 0.75, 0.25, 0.2669], ["Si", 0.5, 0.5, 0.2669], ["Si", 0.75, 0.75, 0.2669], ["Si", 0.125, 0.375, 0.2224], ["Si", 0.375, 0.125, 0.2224], ["Si", 0.125, 0.875, 0.2224], ["Si", 0.375, 0.625, 0.2224], ["Si", 0.625, 0.375, 0.2224], ["Si", 0.875, 0.125, 0.2224], ["Si", 0.625, 0.875, 0.2224], ["Si", 0.875, 0.625, 0.2224], ["Si", 0.0, 0.25, 0.178], ["Si", 0.25, 0.0, 0.178], ["Si", 0.0, 0.75, 0.178], ["Si", 0.25, 0.5, 0.178], ["Si", 0.5, 0.25, 0.178], ["Si", 0.75, 0.0, 0.178], ["Si", 0.5, 0.75, 0.178], ["Si", 0.75, 0.5, 0.178], ["Si", 0.125, 0.125, 0.1335], ["Si", 0.375, 0.375, 0.1335], ["Si", 0.125, 0.625, 0.1335], ["Si", 0.375, 0.875, 0.1335], ["Si", 0.625, 0.125, 0.1335], ["Si", 0.875, 0.375, 0.1335], ["Si", 0.625, 0.625, 0.1335], ["Si", 0.875, 0.875, 0.1335], ["Si", 0.9947, 0.0087, 0.0901], ["Si", 0.2516, 0.2517, 0.0881], ["Si", 0.9982, 0.5017, 0.0878], ["Si", 0.2503, 0.7531, 0.089], ["Si", 0.4988, 0.0025, 0.0849], ["Si", 0.7494, 0.2515, 0.0861], ["Si", 0.5021, 0.4976, 0.0908], ["Si", 0.7461, 0.7546, 0.0879], ["Si", 0.131, 0.3819, 0.0438], ["Si", 0.3754, 0.1356, 0.0392], ["Si", 0.1248, 0.8889, 0.0485], ["Si", 0.3891, 0.6315, 0.0482], ["Si", 0.6208, 0.3797, 0.0424], ["Si", 0.881, 0.1325, 0.0406], ["Si", 0.6251, 0.8771, 0.0391], ["Si", 0.8765, 0.6331, 0.0443], ["Si", 0.0319, 0.2448, 0.9956], ["Si", 0.2247, 0.0255, 0.9998], ["Si", 0.9886, 0.7827, 0.0039], ["Si", 0.2781, 0.4985, 0.0046], ["Si", 0.4748, 0.2866, 0.9924], ["Si", 0.778, 0.982, 0.9969], ["Si", 0.519, 0.7252, 0.9949], ["Si", 0.7266, 0.5302, 0.0019], ["O", 0.1798, 0.3437, 0.5756], ["N", 0.4816, 0.1819, 0.5539], ["B", 0.6091, 0.5363, 0.766], ["Hf", 0.0311, 0.6141, 0.736], ["N", 0.3161, 0.1642, 0.6377], ["O", 0.2681, 0.6058, 0.5514], ["Hf", 0.8993, 0.6467, 0.6172], ["N", 0.5231, 0.1667, 0.6922], ["N", 0.6252, 0.6237, 0.9735], ["O", 0.3669, 0.3923, 0.9801], ["O", 0.722, 0.0613, 0.9549], ["O", 0.4206, 0.397, 0.5971], ["B", 0.3992, 0.2293, 0.7958], ["Hf", 0.0761, 0.106, 0.7839], ["O", 0.4209, 0.9606, 0.4822], ["N", 0.1571, 0.3232, 0.6841], ["O", 0.4048, 0.3737, 0.6863], ["O", 0.5097, 0.9794, 0.6298], ["Hf", 0.6859, 0.1379, 0.5372], ["N", 0.0112, 0.3057, 0.9445], ["Hf", 0.8869, 0.4061, 0.9075], ["Hf", 0.0449, 0.1596, 0.903], ["O", 0.4391, 0.3047, 0.7624], ["O", 0.1436, 0.8701, 0.8876], ["Hf", 0.2441, 0.7816, 0.9362], ["O", 0.013, 0.4219, 0.7402], ["Hf", 0.6761, 0.038, 0.796], ["N", 0.6246, 0.6223, 0.4678], ["O", 0.7283, 0.0067, 0.6449], ["O", 0.9714, 0.7703, 0.8458], ["Hf", 0.3134, 0.5141, 0.9027], ["O", 0.8486, 0.671, 0.7647], ["Hf", 0.5985, 0.3316, 0.72], ["Hf", 0.6663, 0.5692, 0.9079], ["O", 0.0144, 0.9356, 0.4922], ["O", 0.2496, 0.0241, 0.7084], ["O", 0.3393, 0.7867, 0.7986], ["N", 0.492, 0.5191, 0.8831], ["O", 0.926, 0.8749, 0.6577], ["Hf", 0.4351, 0.0, 0.5438], ["O", 0.779, 0.4563, 0.9584], ["O", 0.2725, 0.9539, 0.9574], ["Hf", 0.641, 0.8559, 0.6067], ["O", 0.7888, 0.2965, 0.693], ["O", 0.3327, 0.1281, 0.7782], ["O", 0.9201, 0.6358, 0.682], ["O", 0.6125, 0.3926, 0.6533], ["Hf", 0.2651, 0.493, 0.6718], ["Hf", 0.8783, 0.6212, 0.8299], ["N", 0.07, 0.7418, 0.9582], ["N", 0.7089, 0.3986, 0.8788], ["O", 0.1631, 0.9429, 0.7942], ["O", 0.5408, 0.6163, 0.7882], ["O", 0.1308, 0.1147, 0.4545], ["O", 0.1701, 0.5826, 0.6251], ["O", 0.1546, 0.278, 0.7617], ["O", 0.7398, 0.5513, 0.6196], ["N", 0.2849, 0.6785, 0.8747], ["Hf", 0.4609, 0.6895, 0.8404], ["O", 0.8007, 0.7868, 0.5866], ["O", 0.1997, 0.4239, 0.8658], ["O", 0.1235, 0.1261, 0.9763], ["O", 0.2445, 0.5754, 0.9595], ["Hf", 0.314, 0.7048, 0.6033], ["N", 0.8923, 0.1504, 0.793], ["O", 0.5218, 0.7185, 0.6026], ["O", 0.4722, 0.4365, 0.4951], ["O", 0.0882, 0.0391, 0.6275], ["Hf", 0.8448, 0.1414, 0.728], ["Hf", 0.9106, 0.8399, 0.5326], ["O", 0.6017, 0.5348, 0.7197], ["O", 0.6095, 0.9532, 0.5502], ["O", 0.8012, 0.7867, 0.4886], ["Hf", 0.3475, 0.94, 0.761], ["O", 0.0817, 0.6004, 0.8027], ["O", 0.4308, 0.8916, 0.7014], ["O", 0.1048, 0.2061, 0.8431], ["O", 0.2709, 0.2694, 0.4914], ["N", 0.0157, 0.082, 0.719], ["N", 0.7541, 0.9682, 0.7341], ["O", 0.6782, 0.7598, 0.672], ["N", 0.6242, 0.1054, 0.4708], ["O", 0.2172, 0.8242, 0.6517], ["O", 0.8748, 0.2154, 0.8831], ["O", 0.948, 0.0024, 0.9007], ["O", 0.0297, 0.4843, 0.5024], ["Hf", 0.4965, 0.252, 0.6238], ["O", 0.8784, 0.5996, 0.8997], ["Hf", 0.0852, 0.9276, 0.688], ["Hf", 0.7974, 0.3606, 0.6297], ["O", 0.3277, 0.8919, 0.5815], ["Hf", 0.1613, 0.7787, 0.8322], ["Hf", 0.3325, 0.9721, 0.6467], ["O", 0.3983, 0.6118, 0.6552], ["Hf", 0.3777, 0.3401, 0.5368], ["N", 0.6554, 0.158, 0.8518], ["B", 0.685, 0.816, 0.8657], ["Hf", 0.7657, 0.0449, 0.8936], ["Hf", 0.8288, 0.7983, 0.7133], ["Hf", 0.1372, 0.228, 0.6253], ["O", 0.9495, 0.4713, 0.6023], ["O", 0.9359, 0.2222, 0.6239], ["O", 0.1372, 0.6377, 0.4534], ["O", 0.4226, 0.7586, 0.9567], ["Hf", 0.5883, 0.9931, 0.6954], ["O", 0.6825, 0.2102, 0.7642], ["O", 0.7372, 0.9123, 0.8365], ["O", 0.675, 0.4355, 0.7812], ["N", 0.8826, 0.8766, 0.9791], ["O", 0.0253, 0.8035, 0.732], ["O", 0.552, 0.8243, 0.8668], ["Hf", 0.5838, 0.5918, 0.6549], ["B", 0.0995, 0.3408, 0.7258], ["Hf", 0.0959, 0.4005, 0.8157], ["O", 0.7797, 0.2536, 0.4995], ["O", 0.8482, 0.0189, 0.5579], ["Hf", 0.7782, 0.2961, 0.8211], ["O", 0.7507, 0.8429, 0.9057], ["N", 0.9243, 0.4269, 0.8357], ["Hf", 0.8953, 0.0416, 0.62], ["O", 0.4125, 0.255, 0.8383], ["O", 0.7058, 0.682, 0.8521], ["O", 0.5239, 0.9819, 0.7697], ["O", 0.6939, 0.2415, 0.595], ["O", 0.2036, 0.5816, 0.7214], ["Hf", 0.9486, 0.814, 0.9143], ["Hf", 0.5473, 0.3006, 0.881], ["Hf", 0.1065, 0.5166, 0.5613], ["O", 0.517, 0.2544, 0.9423], ["O", 0.0069, 0.697, 0.5629], ["Hf", 0.3306, 0.2154, 0.7096]]}, "structure_after_r2scan": {"lattice_angstrom": [[10.88, 0.0, 0.0], [0.0, 10.88, 0.0], [0.0, 0.0, 30.569]], "sites_fractional": [["Si", 0.0296, 0.004, 0.445], ["Si", 0.2263, 0.2212, 0.4433], ["Si", 0.0321, 0.5206, 0.4493], ["Si", 0.2304, 0.7142, 0.4248], ["Si", 0.5132, 0.0142, 0.4428], ["Si", 0.7253, 0.2109, 0.4491], ["Si", 0.5327, 0.5065, 0.4527], ["Si", 0.7216, 0.7192, 0.4472], ["Si", 0.123, 0.3721, 0.4027], ["Si", 0.3783, 0.1283, 0.3994], ["Si", 0.1274, 0.8764, 0.3947], ["Si", 0.3945, 0.606, 0.4015], ["Si", 0.6301, 0.3661, 0.405], ["Si", 0.8748, 0.1135, 0.4049], ["Si", 0.6242, 0.8679, 0.4024], ["Si", 0.8751, 0.6192, 0.4056], ["Si", 0.9948, 0.2469, 0.3579], ["Si", 0.2558, 0.0037, 0.354], ["Si", 0.9935, 0.7432, 0.3561], ["Si", 0.2482, 0.4966, 0.3568], ["Si", 0.5026, 0.2543, 0.3562], ["Si", 0.7485, 0.9956, 0.3573], ["Si", 0.4995, 0.7485, 0.3561], ["Si", 0.7517, 0.4955, 0.3584], ["Si", 0.125, 0.125, 0.3114], ["Si", 0.375, 0.375, 0.3114], ["Si", 0.125, 0.625, 0.3114], ["Si", 0.375, 0.875, 0.3114], ["Si", 0.625, 0.125, 0.3114], ["Si", 0.875, 0.375, 0.3114], ["Si", 0.625, 0.625, 0.3114], ["Si", 0.875, 0.875, 0.3114], ["Si", 0.0, 0.0, 0.2669], ["Si", 0.25, 0.25, 0.2669], ["Si", 0.0, 0.5, 0.2669], ["Si", 0.25, 0.75, 0.2669], ["Si", 0.5, 0.0, 0.2669], ["Si", 0.75, 0.25, 0.2669], ["Si", 0.5, 0.5, 0.2669], ["Si", 0.75, 0.75, 0.2669], ["Si", 0.125, 0.375, 0.2224], ["Si", 0.375, 0.125, 0.2224], ["Si", 0.125, 0.875, 0.2224], ["Si", 0.375, 0.625, 0.2224], ["Si", 0.625, 0.375, 0.2224], ["Si", 0.875, 0.125, 0.2224], ["Si", 0.625, 0.875, 0.2224], ["Si", 0.875, 0.625, 0.2224], ["Si", 0.0, 0.25, 0.178], ["Si", 0.25, 0.0, 0.178], ["Si", 0.0, 0.75, 0.178], ["Si", 0.25, 0.5, 0.178], ["Si", 0.5, 0.25, 0.178], ["Si", 0.75, 0.0, 0.178], ["Si", 0.5, 0.75, 0.178], ["Si", 0.75, 0.5, 0.178], ["Si", 0.125, 0.125, 0.1335], ["Si", 0.375, 0.375, 0.1335], ["Si", 0.125, 0.625, 0.1335], ["Si", 0.375, 0.875, 0.1335], ["Si", 0.625, 0.125, 0.1335], ["Si", 0.875, 0.375, 0.1335], ["Si", 0.625, 0.625, 0.1335], ["Si", 0.875, 0.875, 0.1335], ["Si", 0.9951, 0.0081, 0.0901], ["Si", 0.251, 0.2517, 0.0881], ["Si", 0.9972, 0.5015, 0.0882], ["Si", 0.2498, 0.7529, 0.0894], ["Si", 0.4985, 0.0017, 0.0852], ["Si", 0.7495, 0.2503, 0.0865], ["Si", 0.5012, 0.4975, 0.0909], ["Si", 0.7455, 0.7538, 0.0878], ["Si", 0.1277, 0.3806, 0.0437], ["Si", 0.3732, 0.1326, 0.0392], ["Si", 0.1233, 0.8854, 0.0482], ["Si", 0.3851, 0.6298, 0.0484], ["Si", 0.6191, 0.3766, 0.0428], ["Si", 0.8785, 0.1302, 0.0403], ["Si", 0.6219, 0.8752, 0.0389], ["Si", 0.8745, 0.6298, 0.0439], ["Si", 0.0288, 0.2421, 0.9961], ["Si", 0.2213, 0.0234, 0.9997], ["Si", 0.9854, 0.7797, 0.0041], ["Si", 0.2752, 0.4961, 0.005], ["Si", 0.472, 0.2849, 0.9938], ["Si", 0.7752, 0.9786, 0.9976], ["Si", 0.5136, 0.7232, 0.9955], ["Si", 0.722, 0.5276, 0.0026], ["O", 0.1701, 0.3431, 0.5755], ["N", 0.4744, 0.1834, 0.5535], ["B", 0.6016, 0.5345, 0.7654], ["Hf", 0.0215, 0.6113, 0.7353], ["N", 0.3076, 0.1631, 0.6372], ["O", 0.2616, 0.6016, 0.5506], ["Hf", 0.8906, 0.6446, 0.6164], ["N", 0.5134, 0.165, 0.6916], ["N", 0.621, 0.622, 0.9746], ["O", 0.3653, 0.3906, 0.9809], ["O", 0.7188, 0.0577, 0.9553], ["O", 0.4077, 0.3946, 0.5983], ["B", 0.3896, 0.2245, 0.7971], ["Hf", 0.0743, 0.1055, 0.7833], ["O", 0.4156, 0.9592, 0.4805], ["N", 0.1478, 0.3219, 0.6826], ["O", 0.3941, 0.3759, 0.6898], ["O", 0.5031, 0.9761, 0.6303], ["Hf", 0.6789, 0.1376, 0.5357], ["N", 0.0054, 0.3023, 0.9448], ["Hf", 0.8809, 0.4036, 0.9081], ["Hf", 0.0381, 0.157, 0.9027], ["O", 0.4327, 0.2968, 0.7634], ["O", 0.1402, 0.8683, 0.887], ["Hf", 0.24, 0.7809, 0.9363], ["O", 0.0028, 0.4185, 0.739], ["Hf", 0.6656, 0.0361, 0.7965], ["N", 0.6221, 0.6203, 0.4669], ["O", 0.7203, 0.0069, 0.6445], ["O", 0.9672, 0.7665, 0.846], ["Hf", 0.3065, 0.5133, 0.9024], ["O", 0.8403, 0.6713, 0.7644], ["Hf", 0.5898, 0.3291, 0.7201], ["Hf", 0.661, 0.5694, 0.9091], ["O", 0.0088, 0.9327, 0.4914], ["O", 0.2423, 0.024, 0.7077], ["O", 0.3353, 0.7871, 0.7992], ["N", 0.4864, 0.5177, 0.8836], ["O", 0.917, 0.8765, 0.6579], ["Hf", 0.4233, 0.0028, 0.5413], ["O", 0.7731, 0.4557, 0.9581], ["O", 0.2683, 0.9535, 0.9566], ["Hf", 0.6315, 0.8553, 0.6048], ["O", 0.7765, 0.2948, 0.6926], ["O", 0.3196, 0.1249, 0.7797], ["O", 0.9109, 0.6355, 0.6811], ["O", 0.6009, 0.391, 0.6528], ["Hf", 0.2565, 0.4917, 0.6699], ["Hf", 0.8706, 0.6204, 0.8299], ["N", 0.0659, 0.7399, 0.9577], ["N", 0.7019, 0.3971, 0.8793], ["O", 0.1549, 0.939, 0.7932], ["O", 0.5316, 0.6122, 0.7877], ["O", 0.1279, 0.1125, 0.4552], ["O", 0.161, 0.5842, 0.6239], ["O", 0.1502, 0.2781, 0.7598], ["O", 0.7311, 0.5503, 0.6201], ["N", 0.2815, 0.6768, 0.8742], ["Hf", 0.4579, 0.6882, 0.8406], ["O", 0.7943, 0.7875, 0.5868], ["O", 0.1912, 0.4271, 0.8646], ["O", 0.1191, 0.1236, 0.9769], ["O", 0.2394, 0.5723, 0.9597], ["Hf", 0.3069, 0.7034, 0.6018], ["N", 0.8907, 0.1562, 0.7925], ["O", 0.5147, 0.7168, 0.6017], ["O", 0.4684, 0.4369, 0.4947], ["O", 0.0786, 0.0378, 0.6262], ["Hf", 0.839, 0.1409, 0.7283], ["Hf", 0.9038, 0.8389, 0.5316], ["O", 0.5957, 0.5338, 0.7191], ["O", 0.5966, 0.9544, 0.5497], ["O", 0.7925, 0.7875, 0.4889], ["Hf", 0.3396, 0.9372, 0.761], ["O", 0.0729, 0.5967, 0.8015], ["O", 0.4222, 0.891, 0.7014], ["O", 0.0983, 0.206, 0.843], ["O", 0.2674, 0.2658, 0.4917], ["N", 0.009, 0.0792, 0.7193], ["N", 0.7466, 0.9688, 0.7341], ["O", 0.6686, 0.7603, 0.6721], ["N", 0.6204, 0.1035, 0.4697], ["O", 0.2099, 0.8245, 0.6508], ["O", 0.869, 0.2137, 0.8834], ["O", 0.942, 1.0, 0.9008], ["O", 0.0242, 0.4817, 0.5009], ["Hf", 0.4883, 0.2496, 0.6224], ["O", 0.869, 0.5999, 0.8994], ["Hf", 0.0776, 0.9258, 0.6869], ["Hf", 0.7871, 0.3592, 0.6294], ["O", 0.3236, 0.8915, 0.5805], ["Hf", 0.1564, 0.777, 0.8324], ["Hf", 0.3259, 0.9716, 0.6463], ["O", 0.3898, 0.6106, 0.6541], ["Hf", 0.3712, 0.344, 0.5358], ["N", 0.6503, 0.1572, 0.8517], ["B", 0.6775, 0.8161, 0.8656], ["Hf", 0.76, 0.0426, 0.8943], ["Hf", 0.8205, 0.7984, 0.7133], ["Hf", 0.1282, 0.2263, 0.6243], ["O", 0.9403, 0.4698, 0.6012], ["O", 0.9263, 0.221, 0.6251], ["O", 0.1332, 0.6366, 0.4533], ["O", 0.4186, 0.7567, 0.9566], ["Hf", 0.5802, 0.9922, 0.6951], ["O", 0.6765, 0.2078, 0.7643], ["O", 0.732, 0.9119, 0.8362], ["O", 0.6677, 0.4337, 0.7805], ["N", 0.8786, 0.8726, 0.9793], ["O", 0.0194, 0.8002, 0.7304], ["O", 0.5448, 0.827, 0.8664], ["Hf", 0.5756, 0.5915, 0.6549], ["B", 0.091, 0.3396, 0.7243], ["Hf", 0.0868, 0.3984, 0.8152], ["O", 0.7731, 0.2533, 0.499], ["O", 0.8392, 0.0177, 0.557], ["Hf", 0.7708, 0.2951, 0.8211], ["O", 0.7435, 0.8409, 0.9056], ["N", 0.9166, 0.4265, 0.836], ["Hf", 0.8859, 0.0407, 0.6191], ["O", 0.4048, 0.2508, 0.8395], ["O", 0.6955, 0.6819, 0.8516], ["O", 0.5145, 0.9835, 0.7693], ["O", 0.6873, 0.241, 0.5942], ["O", 0.1926, 0.5789, 0.7192], ["Hf", 0.9424, 0.8108, 0.9147], ["Hf", 0.5413, 0.2998, 0.8821], ["Hf", 0.0963, 0.5154, 0.5598], ["O", 0.5151, 0.2528, 0.9432], ["O", 0.9981, 0.6937, 0.5619], ["Hf", 0.3202, 0.2164, 0.7102]]}, "definitions": "The barrier for holes is the channel's valence edge less the insulator's, and that for electrons is the insulator's conduction edge less the channel's. By our own rule, the glass's valence edge passes over one filled level for every 20 anions, which in oxides usually puts it 0.2 to 0.7 eV under the highest, and with nitrogen can put it further. Its conduction edge passes over up to as many empty levels that are spread over fewer than ten atoms.", "run_times": ["r²SCAN and HSE06 on the channel's crystal in our DFT code (8 atoms): 26 s on 16 vCPUs (Intel Xeon).", "melt, quench and vibrations of the glass with PET-MAD, 6 runs (108 atoms): 950 to 2,471 s each on 4 vCPUs (AMD EPYC, Intel Xeon).", "r²SCAN relaxation of the glass in our DFT code, 6 runs (108 atoms): 266 to 826 s each on 16 vCPUs (AMD EPYC, Intel Xeon).", "levels of the glass in our DFT code, once with HSE06 and twice with dielectric-dependent PBE0, 6 runs (108 atoms): 494 to 884 s each on 16 vCPUs (AMD EPYC, Intel Xeon).", "melt and quench of the insulator on the channel with PET-MAD, 10 runs (219 atoms): 576 to 1,188 s each on 16 vCPUs (AMD EPYC, Intel Xeon).", "r²SCAN relaxation of the stack in our DFT code, 10 runs (219 atoms): 165 to 407 s each on 16 vCPUs (AMD EPYC, Intel Xeon)."]}